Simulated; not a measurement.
{"formula": "RbYPo2", "space_group": "R-3m", "property": "orbital make-up of the electronic states", "method": {"name": "r²SCAN+rVV10, with Löwdin's projections of the states", "program": "our DFT code", "known_error": "In our tests on 61 crystals, our DFT code and VASP agreed within 0.05 eV on a centre and 1 point on a share nine times in ten, but another choice of orbitals often changes a share by 10 to 60% of itself, and typically moves a centre by 0.1 eV, or by 0.3 for an early metal's d and 0.7 for a metal's p."}, "notes": ["Our DFT code projects the states on free atoms' orbitals, made orthogonal by Löwdin's method, and our own script averages over energy, so counts and shares are approximate.", "A shell's centre is the mean energy of the middle 80% of its filled states, over all its element's atoms, and its marks are the means around their 10% and 90% points. Its count includes its share of the bonds, so a formally empty shell has one too.", "Energies are from the valence-band top, and states are counted down to −17 eV. A shell may have gaps between its marks, so its centre is a mean and needn't be a level. Weight in a distant band can pull a mark far out, and the centre too.", "The shares of the highest filled and the lowest empty state are means over any states that are degenerate with them. Those within 0.3 eV can differ, since a flatter band nearby can outweigh that state.", "The rest of the states lies in shells that aren't named, such as most elements' outer s, or in no orbital, as between the atoms. Most metals' empty p shells aren't projected on, so their neighbours' counts and shares take in part of that weight.", "The d shell of Y is wide enough to take in part of the neighbours' states, so its weight in the filled states can be too high.", "These states are calculated without spin–orbit coupling, which would split Po 6p and Rb 4p, and could mix or swap the make-up of the band edges.", "The remaining notes are on the crystal's structure and ground state.", "Nearly all the compounds of Po from which the hull is built are copies of like elements' compounds, so a missing competing phase is likelier than usual.", "Without spin–orbit coupling, the gap in r²SCAN+rVV10 of a compound of Pb, Bi or Po can be far wider than the real one, as it is in PbTe and Bi₂Te₃.", "With spin–orbit coupling a gap in r²SCAN+rVV10 is usually too narrow, so it needn't be nearer the real one than the gap without."], "values": {"filled_shells": {"Rb 4p": {"electrons_per_atom": 6.0, "centre_eV": -11.46, "lower_mark_eV": -11.8, "upper_mark_eV": -11.3}, "Y 4d": {"electrons_per_atom": 1.8, "centre_eV": -2.1, "lower_mark_eV": -8.4, "upper_mark_eV": -1.2}, "Po 6p": {"electrons_per_atom": 4.8, "centre_eV": -1.77, "lower_mark_eV": -2.9, "upper_mark_eV": -0.8}}, "shares_within_0.3_eV_of_the_valence_band_top_percent": {"Po 6p": 94, "Y 4d": 4, "the rest": 2}, "shares_within_0.3_eV_of_the_conduction_band_bottom_percent": {"Y 4d": 79, "Po 6p": 6, "the rest": 15}, "shares_of_the_highest_filled_state_percent": {"Po 6p": 99, "the rest": 1}, "shares_of_the_lowest_empty_state_percent": {"Y 4d": 79, "Po 6p": 5, "the rest": 16}}, "structure": {"cell": {"a": 4.586, "c": 25.856}, "sites": [["Rb", "3a", 0, 0, 0], ["Y", "3b", 0, 0, 0.5], ["Po", "6c", 0, 0, 0.2349]], "relaxed_in": "r²SCAN+rVV10", "starting_structure": "a guess, made by putting other elements into another crystal's structure, with its cell estimated from like compounds, by learned potentials and a fit to DFT's volumes"}, "ground_state": {"method": "r²SCAN+rVV10", "program": "our DFT code", "energy_above_hull_meV_per_atom": 0, "magnetic_order": "none"}, "notes_on_the_results": {"notes": ["The highest energy at which Rb 4p holds most of the states is −11.13 eV, and the next band begins 7.65 eV above that."]}, "run_times": {"this_property": ["Our DFT code, r²SCAN+rVV10 single point with density of states (4 atoms, 7×7×7 k-mesh, 14×14×14 k-mesh for the density of states): 16 s on 16 vCPUs (Intel Xeon)."]}}